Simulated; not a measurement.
{"material": "amorphous Si₀.₉Mg₀.₁O₁.₉ on Si", "family": "amorphous insulators on silicon, germanium and other cubic channels", "design": {"channel": "Si", "host": "Si", "guest": "Mg", "share": 0.1, "nitrogen": 0}, "what": "one cell of amorphous Si₀.₉Mg₀.₁O₁.₉", "formula": "Mg4O76Si36", "method": "Quenched from the melt with the learned potential PET-MAD, which also gave the vibrations, and relaxed with its cell in r²SCAN (our DFT code). The gap with vibrations is from one snapshot, so its difference from the gap at rest is noisy. A gap is at Γ. It passes over one filled level for every 20 anions, and up to as many empty ones that are spread over fewer than ten atoms. The optical permittivity is from r²SCAN in VASP.", "check_against_measurements": {"summary": "This method failed its check, against internal photoemission from one group on 12 channels and photoemission from seven groups on silicon. Between channels, a change in the insulator's conduction edge over the channel's valence edge was 0.68 eV off (root mean square), where 0.5 was allowed and predicting no change gives 0.70. A change of insulator was 0.69 eV off for electrons, against 0.64, and 0.87 for holes, against 0.92. Without silica, both were about twice as far off as predicting no change. Against internal photoemission, the conduction edges of insulators other than silica lay 0.5 eV too low on silicon, on average, and 0.5 eV too high on germanium. Barriers for holes were 0.7 eV too high on average, and Al₂O₃'s and HfO₂'s on silicon 0.9 to 2.3 eV too high. Nine of the alloy channels weren't compared, SiGe among them. The channel's gap, which the barrier for electrons subtracts, is unchecked, as are the density, the permittivity and the bonds.", "properties": {}}, "caveats": ["By our own rule, a cell is partly crystallised if its cations' strongest Bragg peak is over half a perfect crystal's. Glassy ones have 0.15 to 0.4 of it, and some lie between.", "The hybrid's gaps of these glasses can miss those of real films by about 2 eV either way. Silica's is 9.9 eV against a measured 8.9 (Afanas'ev and Stesmans, 2000)."], "quench_ps": 13.8, "partly_crystallised": false, "density_g_cm3": 2.4, "optical_permittivity_zz": 2.244, "gap_ev": {"r2scan": 5.203, "hse06": 6.317, "dielectric_dependent_pbe0": 9.064, "dielectric_dependent_pbe0_with_vibrations": 8.417}, "cations": {"Mg": {"anions_around": 4.5, "median_bond_angstrom": 2.038}, "Si": {"anions_around": 4.0, "median_bond_angstrom": 1.619}}, "largest_force_left_ev_angstrom": 0.065, "structure_from_learned_potential": {"lattice_angstrom": [[11.739, 0.0, 0.0], [0.0, 11.739, 0.0], [0.0, 0.0, 11.739]], "sites_fractional": [["O", 0.2859, 0.0007, 0.5371], ["Mg", 0.5648, 0.1582, 0.0786], ["O", 0.0606, 0.8198, 0.113], ["O", 0.7995, 0.3768, 0.6006], ["Si", 0.0946, 0.4011, 0.811], ["O", 0.8266, 0.7698, 0.7066], ["Si", 0.7016, 0.61, 0.2146], ["O", 0.6104, 0.7508, 0.6619], ["Si", 0.5116, 0.4761, 0.7775], ["O", 0.4193, 0.3069, 0.5283], ["O", 0.3249, 0.7911, 0.6017], ["Si", 0.8588, 0.437, 0.9182], ["O", 0.2426, 0.2874, 0.0973], ["Si", 0.3598, 0.9885, 0.1986], ["O", 0.4917, 0.0274, 0.181], ["O", 0.3416, 0.9466, 0.3289], ["Si", 0.2362, 0.727, 0.5162], ["Si", 0.427, 0.1681, 0.8668], ["O", 0.4857, 0.0447, 0.8839], ["Si", 0.1925, 0.8303, 0.0568], ["O", 0.1331, 0.0332, 0.3841], ["O", 0.2664, 0.9532, 0.7582], ["O", 0.6964, 0.734, 0.282], ["O", 0.3677, 0.5141, 0.0251], ["O", 0.6374, 0.6985, 0.8804], ["Si", 0.8426, 0.0414, 0.4066], ["O", 0.1853, 0.8247, 0.4329], ["O", 0.0765, 0.0962, 0.6731], ["Si", 0.8226, 0.0958, 0.0542], ["O", 0.6617, 0.9858, 0.7729], ["O", 0.6141, 0.4165, 0.7076], ["Si", 0.0968, 0.4763, 0.2182], ["O", 0.4855, 0.834, 0.8253], ["O", 0.1318, 0.6698, 0.5841], ["O", 0.633, 0.506, 0.2726], ["O", 0.4123, 0.465, 0.3651], ["O", 0.0435, 0.5826, 0.2887], ["Si", 0.7883, 0.795, 0.371], ["Si", 0.1961, 0.2389, 0.9726], ["O", 0.1493, 0.5071, 0.7416], ["O", 0.8983, 0.7146, 0.3854], ["Si", 0.5254, 0.9594, 0.7816], ["Si", 0.2732, 0.5867, 0.0853], ["O", 0.4907, 0.25, 0.9549], ["Mg", 0.1701, 0.0414, 0.8504], ["Si", 0.0678, 0.1537, 0.3801], ["Si", 0.9156, 0.5898, 0.3311], ["O", 0.5726, 0.4846, 0.9106], ["O", 0.1499, 0.5201, 0.0998], ["O", 0.7692, 0.1205, 0.9264], ["O", 0.2419, 0.258, 0.6489], ["Si", 0.7272, 0.3366, 0.7116], ["O", 0.9911, 0.4464, 0.8898], ["O", 0.7344, 0.8082, 0.4967], ["Si", 0.9623, 0.0162, 0.6541], ["Si", 0.1096, 0.2257, 0.6308], ["O", 0.826, 0.9206, 0.3284], ["O", 0.0239, 0.6859, 0.7785], ["O", 0.2892, 0.6253, 0.4406], ["O", 0.9075, 0.01, 0.5282], ["Si", 0.641, 0.3665, 0.2576], ["Si", 0.0684, 0.6, 0.6813], ["O", 0.9951, 0.384, 0.2002], ["Si", 0.3744, 0.2941, 0.6578], ["Si", 0.9429, 0.7954, 0.7753], ["O", 0.5725, 0.3123, 0.366], ["O", 0.0438, 0.3114, 0.7166], ["O", 0.7997, 0.3556, 0.8261], ["O", 0.2996, 0.8934, 0.1156], ["O", 0.9117, 0.989, 0.0552], ["O", 0.5752, 0.3212, 0.1453], ["O", 0.0922, 0.156, 0.9542], ["O", 0.8689, 0.0634, 0.741], ["Si", 0.4383, 0.3331, 0.3935], ["Si", 0.237, 0.9517, 0.4192], ["O", 0.1331, 0.2268, 0.2847], ["O", 0.3148, 0.6181, 0.2175], ["O", 0.7164, 0.087, 0.4024], ["O", 0.8317, 0.3974, 0.0459], ["O", 0.7753, 0.3311, 0.2509], ["Si", 0.3323, 0.9267, 0.6455], ["O", 0.0732, 0.2278, 0.4983], ["Si", 0.5476, 0.722, 0.7796], ["Mg", 0.4777, 0.3985, 0.0323], ["O", 0.4762, 0.6068, 0.7552], ["Si", 0.8764, 0.3273, 0.1559], ["O", 0.2399, 0.7072, 0.0212], ["Si", 0.7353, 0.7315, 0.6112], ["O", 0.2954, 0.1578, 0.908], ["O", 0.7073, 0.0787, 0.1278], ["O", 0.3984, 0.4062, 0.7396], ["O", 0.6557, 0.6145, 0.0847], ["Si", 0.3032, 0.5422, 0.3322], ["O", 0.4368, 0.1962, 0.732], ["O", 0.8804, 0.4941, 0.4246], ["Si", 0.2546, 0.2231, 0.2209], ["O", 0.8946, 0.2001, 0.1083], ["O", 0.0062, 0.8955, 0.7033], ["O", 0.7941, 0.5584, 0.9108], ["O", 0.6963, 0.2022, 0.7202], ["Si", 0.9965, 0.8921, 0.0099], ["O", 0.1918, 0.3523, 0.8931], ["O", 0.8354, 0.5778, 0.2188], ["Mg", 0.6407, 0.0282, 0.2702], ["O", 0.3583, 0.2578, 0.307], ["O", 0.7539, 0.5984, 0.5788], ["Si", 0.7464, 0.094, 0.7922], ["O", 0.9601, 0.5324, 0.63], ["O", 0.2782, 0.096, 0.1771], ["O", 0.9365, 0.1268, 0.3477], ["Si", 0.6663, 0.5871, 0.9508], ["O", 0.4662, 0.9675, 0.6581], ["O", 0.2033, 0.4465, 0.3045], ["Si", 0.8484, 0.4991, 0.5586], ["O", 0.1295, 0.915, 0.9565], ["O", 0.9248, 0.8317, 0.9077]]}, "structure_after_r2scan": {"lattice_angstrom": [[11.704, -0.313, -0.347], [-0.313, 11.917, -0.154], [-0.347, -0.154, 11.548]], "sites_fractional": [["O", 0.2699, 0.9935, 0.547], ["Mg", 0.5607, 0.1591, 0.0764], ["O", 0.0588, 0.822, 0.1271], ["O", 0.7905, 0.3837, 0.5942], ["Si", 0.0918, 0.4088, 0.804], ["O", 0.8365, 0.7686, 0.703], ["Si", 0.7061, 0.6022, 0.2152], ["O", 0.6152, 0.7551, 0.6599], ["Si", 0.5134, 0.4792, 0.7694], ["O", 0.4235, 0.2985, 0.5262], ["O", 0.3148, 0.7894, 0.6126], ["Si", 0.8638, 0.4387, 0.9224], ["O", 0.2404, 0.2803, 0.087], ["Si", 0.3619, 0.992, 0.2043], ["O", 0.4936, 0.0305, 0.1841], ["O", 0.3438, 0.9643, 0.3389], ["Si", 0.2338, 0.7225, 0.513], ["Si", 0.4175, 0.1631, 0.8624], ["O", 0.481, 0.0463, 0.888], ["Si", 0.1875, 0.8234, 0.068], ["O", 0.1307, 0.0227, 0.3742], ["O", 0.2625, 0.9463, 0.7696], ["O", 0.6957, 0.7228, 0.282], ["O", 0.3608, 0.5147, 0.0294], ["O", 0.6524, 0.6947, 0.8774], ["Si", 0.8454, 0.0337, 0.4017], ["O", 0.1929, 0.8151, 0.4197], ["O", 0.0739, 0.1087, 0.6742], ["Si", 0.8278, 0.0964, 0.0501], ["O", 0.6593, 0.9961, 0.7773], ["O", 0.6109, 0.4227, 0.6976], ["Si", 0.0985, 0.4776, 0.2355], ["O", 0.5017, 0.8322, 0.8315], ["O", 0.1237, 0.6608, 0.5688], ["O", 0.6422, 0.4995, 0.2762], ["O", 0.4228, 0.4658, 0.3789], ["O", 0.0521, 0.5878, 0.301], ["Si", 0.7903, 0.7919, 0.3699], ["Si", 0.1886, 0.2333, 0.9573], ["O", 0.147, 0.5222, 0.7491], ["O", 0.9053, 0.7235, 0.3875], ["Si", 0.5254, 0.9602, 0.7894], ["Si", 0.2701, 0.5815, 0.0946], ["O", 0.483, 0.2505, 0.9528], ["Mg", 0.1538, 0.0281, 0.8443], ["Si", 0.0702, 0.1413, 0.367], ["Si", 0.9239, 0.5984, 0.3366], ["O", 0.5723, 0.4849, 0.9062], ["O", 0.1474, 0.5099, 0.1128], ["O", 0.7885, 0.1308, 0.9177], ["O", 0.2394, 0.2642, 0.6395], ["Si", 0.7191, 0.3426, 0.7038], ["O", 0.9941, 0.4474, 0.8883], ["O", 0.7389, 0.8082, 0.4949], ["Si", 0.9569, 0.0274, 0.6553], ["Si", 0.1059, 0.2322, 0.6216], ["O", 0.8164, 0.9151, 0.3193], ["O", 0.0466, 0.7149, 0.7717], ["O", 0.3025, 0.6254, 0.4536], ["O", 0.9171, 0.9978, 0.5218], ["Si", 0.6436, 0.3627, 0.2604], ["Si", 0.0697, 0.6124, 0.6832], ["O", 0.9948, 0.383, 0.2241], ["Si", 0.3746, 0.2894, 0.653], ["Si", 0.9494, 0.8037, 0.7828], ["O", 0.5773, 0.3137, 0.3704], ["O", 0.0414, 0.3252, 0.6951], ["O", 0.7945, 0.3633, 0.8232], ["O", 0.3021, 0.8848, 0.1287], ["O", 0.9132, 0.9902, 0.0564], ["O", 0.5702, 0.32, 0.1445], ["O", 0.0818, 0.1476, 0.9393], ["O", 0.8548, 0.0857, 0.7125], ["Si", 0.4443, 0.3337, 0.3943], ["Si", 0.2341, 0.9477, 0.4178], ["O", 0.135, 0.2123, 0.2716], ["O", 0.3229, 0.6118, 0.2293], ["O", 0.723, 0.0819, 0.4011], ["O", 0.8424, 0.3921, 0.0484], ["O", 0.775, 0.3259, 0.2519], ["Si", 0.3221, 0.9229, 0.655], ["O", 0.0721, 0.2197, 0.4849], ["Si", 0.5569, 0.7234, 0.7778], ["Mg", 0.4696, 0.3997, 0.0289], ["O", 0.4813, 0.6072, 0.7468], ["Si", 0.8781, 0.3244, 0.1633], ["O", 0.2256, 0.699, 0.0363], ["Si", 0.7351, 0.7314, 0.6073], ["O", 0.2845, 0.1549, 0.8948], ["O", 0.7074, 0.0767, 0.1121], ["O", 0.3988, 0.4023, 0.7368], ["O", 0.6539, 0.6067, 0.0839], ["Si", 0.3145, 0.5399, 0.3458], ["O", 0.4289, 0.1902, 0.7271], ["O", 0.8842, 0.5064, 0.4298], ["Si", 0.2543, 0.216, 0.2093], ["O", 0.9004, 0.1999, 0.1169], ["O", 0.9986, 0.9248, 0.7359], ["O", 0.8028, 0.5578, 0.9237], ["O", 0.6834, 0.2099, 0.7145], ["Si", 0.9955, 0.8923, 0.0218], ["O", 0.1859, 0.3469, 0.8819], ["O", 0.8414, 0.5802, 0.2184], ["Mg", 0.6497, 0.022, 0.2582], ["O", 0.3592, 0.2628, 0.2988], ["O", 0.7445, 0.6, 0.5712], ["Si", 0.7444, 0.1079, 0.783], ["O", 0.9473, 0.5472, 0.6487], ["O", 0.2819, 0.0919, 0.1656], ["O", 0.9367, 0.1105, 0.3333], ["Si", 0.6736, 0.5851, 0.9496], ["O", 0.458, 0.9642, 0.6653], ["O", 0.2058, 0.4473, 0.3233], ["Si", 0.841, 0.5073, 0.5601], ["O", 0.1277, 0.9102, 0.9678], ["O", 0.9225, 0.8202, 0.9179]]}, "run_times": ["r²SCAN and HSE06 on the channel's crystal in our DFT code (8 atoms): 26 s on 16 vCPUs (Intel Xeon).", "melt, quench and vibrations of the glass with PET-MAD, 6 runs (116 atoms): 1,085 to 1,237 s each on 4 vCPUs (Intel Xeon).", "r²SCAN relaxation of the glass in our DFT code, 6 runs (116 atoms): 180 to 485 s each on 16 vCPUs (AMD EPYC, Intel Xeon).", "levels of the glass in our DFT code, once with HSE06 and twice with dielectric-dependent PBE0, 6 runs (116 atoms): 208 to 313 s each on 16 vCPUs (AMD EPYC).", "melt and quench of the insulator on the channel with PET-MAD, 10 runs (232 atoms): 788 to 1,539 s each on 16 vCPUs (AMD EPYC).", "r²SCAN relaxation of the stack in our DFT code, 10 runs (232 atoms): 114 to 284 s each on 16 vCPUs (AMD EPYC, Intel Xeon)."]}